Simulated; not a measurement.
{"formula": "Nb2VFe", "space_group": "P4/mmm", "property": "orbital make-up of the electronic states", "method": {"name": "r²SCAN, with Löwdin's projections of the states", "program": "our DFT code", "known_error": "In our tests on 61 crystals, our DFT code and VASP agreed within 0.05 eV on a centre and 1 point on a share nine times in ten, but another choice of orbitals often changes a share by 10 to 60% of itself, and typically moves a centre by 0.1 eV, or by 0.3 for an early metal's d and 0.7 for a metal's p."}, "notes": ["Our DFT code projects the states on free atoms' orbitals, made orthogonal by Löwdin's method, and our own script averages over energy, so counts and shares are approximate.", "A shell's centre is the mean energy of the middle 80% of its filled states, over all its element's atoms, and its marks are the means around their 10% and 90% points. Its count includes its share of the bonds, so a formally empty shell has one too.", "Energies are from the Fermi level, and states are counted down to −12 eV, or −17 for Nb 4d and V 3d. A shell may have gaps between its marks, so its centre is a mean and needn't be a level. Weight in a distant band can pull a mark far out, and the centre too.", "Densities of states are of both spins, and are converged to about 5%, except beside narrow peaks and in dips. Those at the Fermi level are averaged over about 0.1 eV, so beside a steep edge they take in its tail.", "The rest of the states lies in shells that aren't named, such as most elements' outer s, or in no orbital, as between the atoms. Most metals' empty p shells aren't projected on, so their neighbours' counts and shares take in part of that weight.", "The remaining notes are on the crystal's structure and ground state.", "r²SCAN puts the magnetic metals Cr, Fe and Co too low in energy beside many of their compounds, so one that has been made can seem unstable, most of all where that element is among its competing phases.", "r²SCAN can give a metal moments that are too large, or that the real one lacks, and can choose the wrong order."], "structure": {"cell": {"a": 4.377, "c": 3.122}, "sites": [["Nb", "2e", 0, 0.5, 0.5], ["V", "1a", 0, 0, 0], ["Fe", "1c", 0.5, 0.5, 0]], "relaxed_in": "r²SCAN", "starting_structure": "a calculated one from the Alexandria database"}, "values": {"filled_shells": {"Nb 4d": {"electrons_per_atom": 4.4, "centre_eV": -2.19, "lower_mark_eV": -3.9, "upper_mark_eV": -0.6}, "V 3d": {"electrons_per_atom": 4.0, "centre_eV": -1.36, "lower_mark_eV": -3.3, "upper_mark_eV": -0.2}, "Fe 3d": {"electrons_per_atom": 6.8, "centre_eV": -2.08, "lower_mark_eV": -3.5, "upper_mark_eV": -0.7}}, "states_at_the_fermi_level_per_eV_per_atom": 0.88, "mean_states_per_eV_per_atom_in_ranges_from_the_fermi_level": {"−1.5 to 0 eV": 1.34, "−0.3 to 0 eV": 1.15, "0 to 0.3 eV": 0.9, "0 to 1.5 eV": 0.75}, "shares_at_the_fermi_level_percent": {"Nb 4d": 32, "V 3d": 32, "Fe 3d": 23, "the rest": 13}, "states_at_the_fermi_level_per_eV_per_atom_of_its_element": {"Nb 4d": 0.57, "V 3d": 1.13, "Fe 3d": 0.8}}, "ground_state": {"method": "r²SCAN", "program": "our DFT code", "energy_above_hull_meV_per_atom": 104, "magnetic_order": "antiferromagnetic"}, "notes_on_the_results": {"notes": ["Within 1.5 eV of the Fermi level the density of states, per eV and atom and averaged over about 0.1 eV, is highest (1.91) at the lower end of that range. Within 1.5 eV of the Fermi level it is lowest (0.50) at +0.75 eV."]}, "run_times": {"this_property": ["Our DFT code, r²SCAN single point with density of states (8 atoms, 396 k-points, 2,541-point k-mesh for the density of states, spin-polarised): 26 s on 16 vCPUs (Intel Xeon)."]}}